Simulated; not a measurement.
{"formula": "Ru", "space_group": "P6_3/mmc", "property": "a first look at the mean thermal expansion and, from orthorhombic up, each axis's", "method": {"name": "quasi-harmonic phonons in a learned potential, starting from the crystal as relaxed in r²SCAN", "program": "the learned potential PET-OMAD", "settings": {"potential": "PET-OMAD"}, "run_in": "PET-OMAD", "by_quantity": ["bulk modulus: PET-OMAD, Reuss's bound at 300 K, on a structure that the potential relaxed and DFT didn't", "Grüneisen parameter: PET-OMAD, quasi-harmonic to first order, on a structure that the potential relaxed and DFT didn't, at 300 K", "heat capacity: PET-OMAD, quasi-harmonic to first order, at constant pressure, on a structure that the potential relaxed and DFT didn't, at 300 K", "linear thermal expansion: PET-OMAD, quasi-harmonic to first order, on a structure that the potential relaxed and DFT didn't, at 300 K; a mean over directions", "mean linear thermal expansion: PET-OMAD, quasi-harmonic to first order, on a structure that the potential relaxed and DFT didn't; a mean over directions"], "in_general": "The potential, not DFT, relaxes the crystal, whose phonons are calculated with it pulled and pushed. Grüneisen's relation gives the expansion, at the volume of 0 K. A potential's phonons can change erratically with strain. Which axis expands most is often wrong. The potential gives the forces and stresses. Our own scripts relax the crystal and take its compliance and force constants by finite differences, phonopy interpolates those, and the scripts sum over the modes.", "caveats": ["The phonons are on a dense mesh, with the crystal pulled and pushed a little. The axes are those of its cell in P6_3/mmc, with a = 2.69 and c = 4.24 Å. The values along them are very unsure: the length of our pulls alone can part two equivalent directions by 10 × 10⁻⁶/K, as it did when hcp Zr was treated as orthorhombic.", "In our test PET-OMAD ranked the axes rightly for only 11 of 22 crystals. It leaves out electrons, spins, defects, melting and other changes of phase, and any anharmonicity beyond the modes' shift with strain.", "This first-order formula was chosen here over the full quasi-harmonic one because it matched measured expansions better, and this crystal may have been among those compared."]}, "notes": ["Thermal expansion, quasi-harmonic to first order, in the learned potential PET-OMAD, which learned PBEsol. The potential itself relaxed the crystal, to 13.31 Å³ per atom, and every value here is for that structure, which DFT didn't relax. The phonons are on a dense mesh, with the crystal pulled and pushed a little. The axes are those of its cell in P6_3/mmc, with a = 2.69 and c = 4.24 Å. The values along them are very unsure: the length of our pulls alone can part two equivalent directions by 10 × 10⁻⁶/K, as it did when hcp Zr was treated as orthorhombic. In our test PET-OMAD ranked the axes rightly for only 11 of 22 crystals. It leaves out electrons, spins, defects, melting and other changes of phase, and any anharmonicity beyond the modes' shift with strain."], "values": {"mean_linear_thermal_expansion_at_300_K_by_a_learned_potential_in_10⁻⁶/K": 5.7, "mean_linear_thermal_expansion_from_300_to_1000_K_by_a_learned_potential_in_10⁻⁶/K": 6.1, "mean_Grüneisen_parameter_at_300_K_by_a_learned_potential": 1.93, "thermal_pressure_coefficient_at_300_K_by_a_learned_potential_in_MPa/K": 5.52, "Reuss_bulk_modulus_at_300_K_by_a_learned_potential_in_GPa": "317.8 (and 324.5 at 0 K without vibrations)", "heat_capacity_at_constant_pressure_at_300_K_by_a_learned_potential_in_J/(K·mol_of_atoms)": 23.2, "thermal_expansion_along_a_at_300_K_by_a_learned_potential_in_10⁻⁶/K": 4.0, "thermal_expansion_along_b_at_300_K_by_a_learned_potential_in_10⁻⁶/K": 4.0, "thermal_expansion_along_c_at_300_K_by_a_learned_potential_in_10⁻⁶/K": 9.3}, "structure": {"cell": {"a": 2.704, "c": 4.261}, "sites": [["Ru", "2c", "1/3", "2/3", 0.25]], "relaxed_in": "r²SCAN", "starting_structure": "a measured one from the Crystallography Open Database"}, "notes_on_the_results": {"notes": ["At 300 K the mean linear coefficient is 5.7 × 10⁻⁶/K: 4.0 across c and 9.3 along c. The mean coefficient is 3.1 at 100 K, 5.2 at 200 K, 5.9 at 400 K, 6.0 at 500 K, 6.1 at 700 K, 6.2 at 1000 K and 6.2 at 1300 K, and averages 6.1 from 300 to 1000 K. The modes and the stiffness are kept as at 0 K, so a real crystal's coefficient usually rises further when hot.", "At 300 K the coefficient is the mean Grüneisen parameter, 1.93, times the heat capacity, 2.86 J/(K cm³), over three times the bulk modulus, 321.4 GPa by Reuss's bound, all at the volume that zero-point motion gives at 0 K. The first two multiply to the thermal pressure coefficient, by which the pressure rises at fixed volume: 5.52 MPa/K.", "The lowest third of the modes, at 157 cm⁻¹ on average, have a Grüneisen parameter of 1.72, and add 1.8 × 10⁻⁶/K to the mean coefficient. For the middle third (209 cm⁻¹) those are 1.95 and 1.9, and for the highest (249 cm⁻¹) 2.14 and 2.0.", "If the cell were held, the thermal pressure would grow by 4.76 across c and 7.27 along c, in MPa/K. The compliances that turn that into strain, at the volume of 0 K, are S₁₁ + S₁₂ = 1.56, S₁₃ = −0.47 and S₃₃ = 1.89 per TPa.", "Zero-point motion changes the static crystal's volume by +0.28%, and warming to 300 K by a further +0.33%. That takes the bulk modulus from the static crystal's 324.5 GPa to 317.8. The heat capacity at 300 K is 23.0 J/(K·mol of atoms) at constant volume, and 23.2 at constant pressure."]}, "run_times": {"this_calculation": ["The learned potential PET-OMAD, relaxation (2 atoms): 9 s on 4 vCPUs (AMD EPYC).", "The learned potential PET-OMAD, relaxation, and quasi-harmonic phonons in supercells (2-atom unit cell): 29 s on 4 vCPUs (AMD EPYC).", "Together these used 2.5 vCPU-minutes."]}}